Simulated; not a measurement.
{"formula": "ZrNi4Ag", "space_group": "F-43m", "property": "surface energy and work function", "of": {"face": "(1 0 0)", "termination": "half a plane of Ag, with 2 Ni at 0.85 Å beneath it as cut"}, "method": {"name": "r²SCAN on a slab", "program": "dft", "known_error": "In our r²SCAN tests, work functions were 0.2 eV too low on average and up to 0.7 (37 faces of 16 crystals), and five elements' mean surface energies within 21% of measurement; compounds' are untested."}, "notes": ["The slab has no spin, so any moment that Ni would take up at the face is left out.", "The surface stress is rough: in our test on one face of a metal, it went from 0.8 to 1.9 N/m with the mesh and the thickness.", "The cut leaves half of one plane on each side, and a face that ends in a whole plane can have very different values.", "The cut breaks 26.1 Ni–Ag (2.81 Å), 17.4 Ni–Ni (2.41 Å), 17.4 Zr–Ni (2.81 Å) and 8.7 Zr–Ag (2.94 Å) bonds per nm², for the two new faces together.", "The slab is bare and stoichiometric. A learned potential (PET-OMat) chose its cut and starting positions, from which r²SCAN relaxed it. A reconstruction may have been missed, and no other thickness was tried."], "caution": "The crystal's structure or ground state is in some doubt; see the notes after the results.", "structure": {"cell": {"a": 6.781}, "sites": [["Zr", "4a", 0, 0, 0], ["Ni", "16e", 0.6243, 0.6243, 0.6243], ["Ag", "4c", 0.25, 0.25, 0.25]], "relaxed_in": "r²SCAN", "starting_structure": "a calculated one, made by putting other elements into a structure from the Materials Project or the Crystallography Open Database and relaxing it with the learned potential PET-OMat", "slab": {"atoms": 60, "thickness_A": 17.0, "surface_cell": {"a": 6.78, "b": 6.78, "gamma": 90.0}}}, "values": {"surface_energy_J_per_m2": 2.34, "work_function_eV": 4.64, "tensile_surface_stress_averaged_over_directions_N_per_m": 1.9, "outer_atoms_move_out_from_slab_middle_A": {"Ag": -0.1}}, "ground_state": {"method": "r²SCAN", "program": "dft", "energy_above_hull_meV_per_atom": 0, "magnetic_order": "none", "kind_of_order_is_decided_in_this_method": false}, "notes_on_the_results": {"notes": ["Another cut of this face gives 2.38 J/m², as the mean of its two sides.", "The remaining notes are on the crystal's structure and ground state.", "The magnetic order is undecided, since the lowest states are too close to rank with confidence."]}, "run_times": {"this_property": ["The learned potential PET-OMat, first guess at the structure, which DFT may not use (6 atoms): 7 s on 4 vCPUs (AMD EPYC).", "The learned potential PET-OMat, screening and relaxations of candidate slabs, 3 runs (at most 112 atoms): from 39 s (1 face) to 2.5 min (7 faces) on 16 vCPUs, summing to 3.9 min.", "r²SCAN relaxation in a fixed cell, 5 runs (cell with vacuum): from 29 s (30 atoms, 64 k-points, 4 steps) to 2.5 min (60 atoms, 36 k-points, 4 steps) on 16 vCPUs, summing to 6.7 min.", "r²SCAN single point, 6 runs: from 36 s (24 atoms, 144 k-points, cell with vacuum) to 3.6 min (60 atoms, 64 k-points, cell with vacuum) on 16 vCPUs (Intel Xeon), summing to 11 min.", "r²SCAN single point, 3 runs (6 atoms): from 71 s (2,448 k-points) to 2.2 min (2,688 k-points) on 4 vCPUs (Intel Xeon), summing to 4.8 min.", "Together these used 6.1 vCPU-hours.", "These runs were for 5 cuts of its faces together."]}}